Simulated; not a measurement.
{"formula": "Ti5In2", "space_group": "C2/m", "property": "magnetic ground state among collinear orders", "method": {"name": "r²SCAN", "program": "dft", "known_error": "On metals with no moment on V to Ni or in an f shell in our tests, it told rightly whether a magnet has a net moment or is an antiferromagnet in 4 of 7, gave moments to 7 of 18 that have no magnetic order, and made weak magnets' moments several times too large. Its competing phases and elements may have used any of our builds. Put on one zero, their energies agreed within 0.13 meV per atom in nine of ten, but about one magnetic run in fifty ended in another state."}, "notes": ["The moments are spins alone, and a site's is that within a sphere whose radius is about 0.4 of its atom's shortest bond.", "A label such as Ti1 counts that element's sites, in the structure's order.", "r²SCAN can give a metal moments that are too large, or that the real one lacks, and can choose the wrong order."], "caution": "Some of these results are doubtful; see the notes after them.", "values": {"magnetic_order": "antiferromagnetic", "kind_of_order_is_decided_in_this_method": true, "net_moment_μB_per_formula_unit": 0.0, "site_moments_μB": {"Ti1": [0.82, -0.82], "Ti2": [0.87, -0.87], "Ti3": [0.67, -0.67]}, "list_of_orders": [{"order": "the ground state's order (spins opposed in all of the Ti3–Ti3 pairs at 2.86 Å, none of the Ti1–Ti3 pairs at 3.00 Å and all at 3.02 Å)", "energy_meV_per_magnetic_atom": -32}, {"order": "spins opposed in all of the Ti3–Ti3 pairs at 2.86 Å, half of the Ti1–Ti3 pairs at 3.00 Å and half at 3.02 Å (0.4 to 0.7 μB on Ti)", "energy_meV_per_magnetic_atom": -2.4}, {"order": "spins opposed in none of the Ti3–Ti3 pairs at 2.86 Å, all of the Ti1–Ti3 pairs at 3.00 Å and all at 3.02 Å (0.3 to 0.8 μB on Ti)", "energy_meV_per_magnetic_atom": 0}]}, "structure": {"cell": {"a": 9.804, "b": 4.009, "c": 6.593, "beta": 94.22}, "sites": [["Ti", "2a", 0, 0, 0], ["Ti", "4i", 0.146, 0, 0.4175], ["Ti", "4i", 0.2832, 0, 0.8564], ["In", "4i", 0.4264, 0, 0.2826]], "relaxed_in": "r²SCAN", "starting_structure": "a calculated one from the Alexandria database"}, "ground_state": {"method": "r²SCAN", "program": "dft", "energy_above_hull_meV_per_atom": 15}, "notes_on_the_results": {"notes": ["By their coarse meshes of k-points, the list's energies can be several meV off.", "Spins are parallel out to 2.82 Å, and opposed in all of the Ti3–Ti3 pairs at 2.86 Å and in none of the Ti1–Ti3 pairs at 3.00 Å.", "This is the lowest state found from 20 collinear starts. The list's distances and energies, per Ti, are from rougher runs with fewer k-points, on one structure close to the final one. With the two compared states relaxed and with the full k-points, this state lies 23 meV per Ti below the state that parallel spins led to. Some spins of a parallel start turned over by themselves, so there is no relaxed parallel state to compare with."]}}